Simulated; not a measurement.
{"formula": "NaLi4ReO6", "space_group": "C2/m", "property": "refractive index and optical absorption", "method": {"name": "r²SCAN by independent particles, moved to HSE06's gap, without excitons, local fields, phonons or spin–orbit coupling", "program": "dft", "known_error": "In our tests on 54 crystals with direct gaps over 1.2 eV, it missed the refractive index measured below the gap by 3% on average, while Abbe numbers were about a quarter too high, and absorption near the edge was often only half the measured."}, "notes": ["If p, d or f levels of Re form a band edge, spin–orbit coupling mixes them, which can brighten a weak or forbidden transition, though not one that parity forbids.", "The onsets share the error of HSE06's gap. In our tests on 25 oxides of early transition metals to which it gave 2 to 4 eV, HSE06 missed the measured gap, mostly an edge of absorption, by 0.4 eV on average, and was usually too wide.", "Coordinates of k are in the reciprocal axes of the conventional cell.", "The remaining notes are on the crystal's structure and ground state.", "The gap in r²SCAN is typically 20 to 30% too narrow, by our tests."], "caution": "Some of these results are doubtful; see the notes after them.", "structure": {"cell": {"a": 5.213, "b": 8.729, "c": 5.132, "beta": 107.13}, "sites": [["Na", "2a", 0, 0, 0], ["Li", "4g", 0, 0.3335, 0], ["Li", "4h", 0, 0.1691, 0.5], ["Re", "2d", 0, 0.5, 0.5], ["O", "4i", 0.2708, 0, 0.7201], ["O", "8j", 0.208, 0.3453, 0.7211]], "relaxed_in": "r²SCAN", "starting_structure": "a calculated one, made by putting other elements into a structure from the Materials Project or the Crystallography Open Database and relaxing it with the learned potential PET-OMat"}, "values": {"refractive_index_at_long_wavelengths": 2.13, "electronic_permittivity": 4.53, "refractive_index_at_589_nm": 2.23, "refractive_index_at_589_nm_by_polarisation": {"at 34° from c": 2.21, "at 17° from a": 2.23, "along b": 2.26}, "birefringence_at_long_wavelengths": 0.042, "birefringence_at_589_nm": 0.053, "abbe_number": 14, "onset_of_direct_absorption_at_1_per_μm_eV": 3.9, "onset_above_band_gap_eV": 0.18, "onset_of_direct_absorption_at_10_per_μm_eV": 4.04, "direct_absorption_at_589_nm_per_μm": 0, "efficiency_of_an_ideal_solar_cell_0.5_μm_thick_by_direct_absorption_percent": 0.1}, "ground_state": {"method": "r²SCAN", "program": "dft", "energy_above_hull_meV_per_atom": 25, "magnetic_order": "none"}, "notes_on_the_results": {"notes": ["Every transition is moved up by 1.00 eV, which makes the least direct gap 3.72 eV, as in HSE06. That is also its band gap, to within 0.02 eV.", "The transition across r²SCAN's least direct gap, at the zone-boundary point k = (0, 1, 0), is forbidden or nearly so: its Kane energy 2|p|²/m is under 0.01 eV. The first transition at that point whose mean Kane energy is 1 eV or more lies 0.72 eV higher.", "The polarisations' onsets lie close together: their spread, from where one reaches 1 per μm to where all do, is 0.07 eV.", "Up to 11 eV, the mean ε₂, smoothed by 0.1 eV, has peaks of 9.5 at 5.2 eV, 2.5 at 6.5 eV and 5.8 at 10.1 eV.", "Spin–orbit coupling, which is left out, narrows the least direct gap by 0.08 eV, and may move the onsets by as much."]}, "run_times": {"this_property": ["HSE06 single point with band energies (12 atoms, 84 k-points, bands at 7 k-points): 16 s on 16 vCPUs (Intel Xeon).", "r²SCAN single point with independent-particle optics (12 atoms, 160 k-points, 80-point k-mesh for the optics, 70 bands, k·p interpolation between the k-points): 81 s on 4 vCPUs (Intel Xeon).", "r²SCAN single point with independent-particle optics (12 atoms, 160 k-points, 1 k-point for the optics, 23 empty bands): 21 s on 4 vCPUs (Intel Xeon).", "Together these used 11 vCPU-minutes."]}}